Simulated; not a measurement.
{"property": "formation energy and charge levels of a defect in a 2D semiconductor or insulator", "host": "monolayer MoS₂ (2H)", "formula": "MoS2", "defect": "an adatom of Tl", "symbol": "Tl_ad", "series": ["Adatoms on monolayer MoS₂, with what is put in changing", "Monolayers with Tl as an adatom, with the host changing"], "method": "Plane-wave PAW DFT in our DFT code, on a free-standing monolayer that repeats only in its plane, with no symmetry and no vibrations. r²SCAN+rVV10 made 77 rough relaxations in a cell of 48 sites at one k-point, from different sites, remade bonds, random moves and net spins, and from the lowest neutral shapes among 120 relaxations in a learned potential. The search had no starts from the learned potential PET-MAD. In 3,051 other cases its starts gave a neutral form over 0.1 eV (4% of a typical gap) below the other first starts' in 1.0%, and such a form of another defect in 2.4%. That test covered only neutral states. r²SCAN+rVV10 relaxed the lowest few at each charge in the main cell of 108 sites at Γ, and HSE06, which has no dispersion here, relaxed the lowest few of those, and each charge's shape at the next. r²SCAN+rVV10 also tried HSE06's lowest. rev-vdW-DF2 relaxed only r²SCAN+rVV10's lowest, or failing that HSE06's. Each of these three functionals has its own lattice, which is held. Forces were brought under 0.025 eV/Å. The charges from −2 to +2 were tried. The screened hybrid is a single point on HSE06's structure. It is r²SCAN with a share of exact exchange that follows the sheet's calculated screening, from 6% at short range to 100% at long range. Spin–orbit coupling is only in the values that name it, which are single points with any moment along the normal. Each listed charge's lowest state in the main cell was tested by our DFT code's search for lower electronic states. A charged cell is corrected to a lone defect by our own form of the dielectric-slab correction (after Komsa and others, Phys. Rev. X 4, 031044), with r²SCAN+rVV10's static polarisabilities and the far atoms' potentials.", "lab_check_and_known_error": "This kind missed its lab check for levels, sites and ionisation energies, and passed it for the type of doping. The levels were measured by tunnelling in Mo and W dichalcogenides on substrates, while these sheets are free, and are themselves uncertain by 0.1 to 0.35 eV. With spin–orbit shifts added, HSE06's one-electron levels missed 21 measured depths by 0.30 eV on average (14% of the gap, against a mark of 10%), mostly by being shallower, and ordered 87% of clearly different pairs rightly. Its charge transition levels missed 12 by 0.29 eV (15%), the screened hybrid's by 0.27 (14%), and both ordered only 55% rightly. HSE06 had the measured type of doping in 24 of 26 cases, and the site, shape or spin in 10 of 14, some of them measured on thicker crystals, and two hosts' ionisation energies missed by 3% on average. Before doubtful measurements were set aside those were 25 of 29, 10 of 15 and, for three hosts, 6%. No formation energy was checked against a measurement. In r²SCAN+rVV10, and mostly in Mo and W dichalcogenides, a cell about twice as large moved formation energies and levels by 0.02 eV on average (under 1% of the mean energy or gap), though a shallow carrier's can move by 0.2. In that functional VASP repeated 49 formation energies to 0.02 eV on average (0.7% of their mean size), and 99 levels to under 0.01 eV (0.3% of the gap). In 59 cases from across this kind, a search with three times the starts found an HSE06 state that was over 0.1 eV lower (4% of a typical gap) at 10 of 195 charges, by up to 0.85 eV, though at none in a Mo or W dichalcogenide.", "definitions": "A defect counts as named while its guests stay near their sites and no other atom leaves its own by most of a bond. Other defects of the same atoms, such as swaps, weren't searched in full. Charge transition levels are thermodynamic, between the lowest shapes and spins found at each charge, and include the weakly screened energy of charging a sheet in vacuum. Of the band gaps, only the screened hybrid's and G₀W₀'s have that energy too, so a level just beyond another method's edge (a negative depth) can be inside a free sheet's gap. The screened hybrid's depths can be a few tenths of an eV too large, as its gap is mostly wider than G₀W₀'s and lacks spin–orbit coupling. A substrate or a dielectric would narrow the gap, and make donors and acceptors shallower. A carrier spreads over the cell if its mean weight on the outer half of the atoms is over 60% of that on all. A charge that is only such a carrier isn't counted, and a method that doesn't hold a charge has no value for its levels. A defect that is positive at mid-gap acts as a donor, and one that is negative as an acceptor, while a neutral one may still be a deep trap. There two charges are given where a level lies within 0.1 eV, and a neutral defect's spread carrier counts as given up. The screening length is 2π times the in-plane polarisability. One-electron levels are Kohn–Sham eigenvalues above that method's valence band, aligned by the far atoms with no charge correction. They're among the ten bands on either side of the last filled one, less those that spread over the cell. Without spin or spin–orbit coupling each holds two electrons. HSE06's solid reservoirs have r²SCAN+rVV10's cells, which are scaled to its own minimum unless they hold layers, chains or molecules. In a limit that is rich in one of the host's elements, the monolayer sets the other's, and no further compound is considered. A method in which the monolayer is unstable against its elements has no such limits. Heights count from the bent sheet, and nearest atoms are in Å from the defect's middle, with z along the normal. Moments are Hirshfeld's. A small v is a vacancy.", "notes": ["At the charge +2, r²SCAN+rVV10 didn't hold a further hole at the defect.", "At the charge -1, r²SCAN+rVV10 didn't hold a further electron at the defect.", "At the charge -2, r²SCAN+rVV10 didn't hold a further electron at the defect."], "host_values": {"lattice_constants_Å": {"HSE06": [3.15], "r²SCAN+rVV10": [3.172], "rev-vdW-DF2": [3.17]}, "bonds_in_HSE06_Å": {"Mo–S": [2.39]}, "band_gap_eV": {"HSE06": 2.22, "screened hybrid": 2.75, "r²SCAN+rVV10": 1.77, "rev-vdW-DF2": 1.73, "r²SCAN+rVV10 with spin–orbit coupling": 1.73, "G₀W₀ from r²SCAN, on HSE06's structure": 2.49}, "valence_band_from_the_vacuum_eV": {"HSE06": -6.38, "screened hybrid": -6.66, "r²SCAN+rVV10": -6.16, "rev-vdW-DF2": -6.16, "r²SCAN+rVV10 with spin–orbit coupling": -6.12}, "static_screening_length_in_r²SCAN+rVV10_Å": 42.2, "formation_energy_eV_per_formula_unit": {"HSE06": -2.92, "r²SCAN+rVV10": -2.78, "rev-vdW-DF2": -2.68}}, "formation_energy_when_neutral_eV": {"caution": "Some of these results are doubtful; see the notes after them.", "from hcp Tl": {"HSE06": 0.86, "r²SCAN+rVV10": 0.82, "rev-vdW-DF2": 0.81}, "notes_on_the_results": {"caution": ["The defect overlaps its images, so this value depends on the cell's size. In r²SCAN+rVV10 it moves by +0.18 eV from Γ to the zone's boundary. In r²SCAN+rVV10 and rev-vdW-DF2 a carrier spreads over the cell, unlike in HSE06."]}}, "energy_released_as_the_free_neutral_atom_joins_the_sheet_eV": {"HSE06": 1.1, "r²SCAN+rVV10": 1.53, "rev-vdW-DF2": 1.39}, "charge_with_the_Fermi_level_at_mid_gap": {"HSE06": "+1", "screened hybrid": "+1", "r²SCAN+rVV10": "+1", "rev-vdW-DF2": "+1"}, "charges_stable_within_the_gap": {"HSE06": [1, 0], "screened hybrid": [1, 0]}, "charge_transition_levels": [{"transition": "(+1/0)", "caution": "Some of these results are doubtful; see the notes after them.", "from_the_vacuum_eV": {"HSE06": -4.64, "screened hybrid": -4.66, "r²SCAN+rVV10": -4.8, "rev-vdW-DF2": -4.82, "r²SCAN+rVV10 with spin–orbit coupling": -4.82}, "above_the_valence_band_eV": {"HSE06": 1.73, "screened hybrid": 2.0, "r²SCAN+rVV10": 1.36, "rev-vdW-DF2": 1.34, "r²SCAN+rVV10 with spin–orbit coupling": 1.31}, "below_the_conduction_band_eV": {"HSE06": 0.49, "screened hybrid": 0.76, "r²SCAN+rVV10": 0.41, "rev-vdW-DF2": 0.39, "r²SCAN+rVV10 with spin–orbit coupling": 0.42}, "notes_on_the_results": {"caution": ["The defect overlaps its images, so this value depends on the cell's size. In r²SCAN+rVV10 it moves by +0.18 eV from Γ to the zone's boundary. In the screened hybrid, r²SCAN+rVV10, rev-vdW-DF2 and r²SCAN+rVV10 with spin–orbit coupling a carrier spreads over the cell, unlike in HSE06."]}}], "agreement_of_the_methods": "HSE06, r²SCAN+rVV10 and rev-vdW-DF2 agree on the sign of the formation energy from the elements, and span 0.05 eV, or 6% of the largest. HSE06, screened hybrid, r²SCAN+rVV10 and rev-vdW-DF2 agree on its charge at mid-gap. From the vacuum, the 4 functionals' (+1/0) levels span 0.18 eV, or 8% of HSE06's gap.", "states": [{"charge": 1, "method": "HSE06", "net_spin_μB": 0, "structure": "One Tl lies 2.52 Å beyond the sheet's outer plane of atoms, in line with a site of Mo along the normal, with 3 S at 3.12 Å.", "Bader_charges_e": ["Tl +0.80"], "one_electron_levels_in_the_gap_eV": {"HSE06": [], "r²SCAN+rVV10 with spin–orbit coupling": ["1.73 (×2): empty"]}, "charge_correction_eV": 1.04, "nearest_atoms": ["Tl 0.00 0.00 4.08", "S 0.00 1.83 1.56", "S 1.59 -0.92 1.56", "S -1.59 -0.92 1.56", "Mo 0.00 0.00 0.02"], "next_states_found": [{"higher_by_eV": {"HSE06": 0.07}, "net_spin_μB": 0, "structure": "One Tl lies 2.58 Å beyond the sheet's outer plane of atoms, in a hollow, with 3 S at 3.16 Å."}]}, {"charge": 0, "method": "HSE06", "net_spin_μB": 1, "structure": "One Tl lies 2.39 Å beyond the sheet's outer plane of atoms, in line with a site of Mo along the normal, with 3 S at 3.02 Å.", "largest_moments_μB": ["Mo 0.32", "Mo 0.07", "Mo 0.07", "Mo 0.07", "Mo 0.05", "Mo 0.05", "Mo 0.05"], "Bader_charges_e": ["Tl +0.73"], "one_electron_levels_in_the_gap_eV": {"HSE06": ["1.92: up, filled, 78% on Mo, 20% on S"], "r²SCAN+rVV10 with spin–orbit coupling": []}, "nearest_atoms": ["Tl 0.00 0.00 3.95", "S 0.00 1.84 1.55", "S 1.59 -0.92 1.55", "S -1.60 -0.92 1.55", "Mo 0.00 0.00 0.01"], "next_states_found": [{"higher_by_eV": {"HSE06": 0.09}, "net_spin_μB": 1, "structure": "One Tl lies 2.43 Å beyond the sheet's outer plane of atoms, in a hollow, with 3 S at 3.04 (×2) and 3.07 Å."}]}], "lowest_neutral_shapes_of_the_search": [{"method": "r²SCAN+rVV10, roughly, in the small cell", "above_the_lowest_eV": 0.0, "net_spin_μB": 1, "structure": "One Tl lies 2.32 Å beyond the sheet's outer plane of atoms, in line with a site of Mo along the normal, with 3 S at 2.97 Å."}, {"method": "r²SCAN+rVV10, roughly, in the small cell", "above_the_lowest_eV": 0.09, "net_spin_μB": 1, "structure": "One Tl lies 2.37 Å beyond the sheet's outer plane of atoms, in a hollow, with 3 S at 2.95, 2.97 and 3.09 Å."}], "run_times": ["r²SCAN+rVV10 single point in our DFT code (48 atoms): 16 s on 4 vCPUs (AMD EPYC).", "r²SCAN+rVV10 rough relaxations of the search, up to eight in turn, in our DFT code, 16 runs (49 atoms): 33 to 10,337 s each on 4 vCPUs (AMD EPYC 9755).", "relaxations with a learned potential, and not DFT (49 atoms): 4 s on one shared H100.", "r²SCAN+rVV10 single point in our DFT code, 4 runs (108 to 109 atoms): 25 to 173 s each on 16 vCPUs (AMD EPYC, AMD EPYC 9755).", "r²SCAN+rVV10 relaxation in our DFT code, 16 runs (109 atoms): 53 to 1,558 s each on 16 vCPUs (AMD EPYC 9755, Intel Xeon 6975P-C).", "HSE06 single point in our DFT code (108 atoms): 13 s on one H200.", "HSE06 relaxation in our DFT code, 4 runs (109 atoms): 14 to 28 s each on one H100.", "HSE06 search for a lower electronic state in our DFT code, 4 runs (109 atoms): 36 to 73 s each on one H100.", "r²SCAN+rVV10 search for a lower electronic state in our DFT code, 4 runs (109 atoms): 539 to 785 s each on 16 vCPUs (AMD EPYC 9755).", "screened hybrid single point in our DFT code (108 atoms): 22 s on one H200.", "screened hybrid single point with a search for a lower electronic state in our DFT code, 2 runs (109 atoms): 44 to 94 s each on one H100.", "rev-vdW-DF2 single point in our DFT code (108 atoms): 21 s on 16 vCPUs (AMD EPYC).", "rev-vdW-DF2 relaxation with a search for a lower electronic state in our DFT code, 2 runs (109 atoms): 72 to 248 s each on 16 vCPUs (AMD EPYC 9755).", "r²SCAN+rVV10 spin–orbit single point in our DFT code (108 atoms): 10 s on one H200.", "r²SCAN+rVV10 spin–orbit single point with a search for a lower electronic state in our DFT code, 2 runs (109 atoms): 17 to 43 s each on one H100."]}